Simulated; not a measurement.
{"formula": "ZrTaNi6", "space_group": "P-6m2", "property": "orbital make-up of the electronic states", "method": {"name": "r²SCAN, with Löwdin's projections of the states", "program": "our DFT code", "known_error": "In our tests on 61 crystals, our DFT code and VASP agreed within 0.05 eV on a centre and 1 point on a share nine times in ten, but another choice of orbitals often changes a share by 10 to 60% of itself, and typically moves a centre by 0.1 eV, or by 0.3 for an early metal's d and 0.7 for a metal's p."}, "notes": ["Our DFT code projects the states on free atoms' orbitals, made orthogonal by Löwdin's method, and our own script averages over energy, so counts and shares are approximate.", "A shell's centre is the mean energy of the middle 80% of its filled states, over all its element's atoms, and its marks are the means around their 10% and 90% points. Its count includes its share of the bonds, so a formally empty shell has one too.", "Energies are from the Fermi level, and states are counted down to −12 eV, or −17 for Zr 4d and Ta 5d. A shell may have gaps between its marks, so its centre is a mean and needn't be a level. Weight in a distant band can pull a mark far out, and the centre too.", "Densities of states are of both spins, and are converged to about 5%, except beside narrow peaks and in dips. Those at the Fermi level are averaged over about 0.1 eV, so beside a steep edge they take in its tail.", "The rest of the states lies in shells that aren't named, such as most elements' outer s, or in no orbital, as between the atoms. Most metals' empty p shells aren't projected on, so their neighbours' counts and shares take in part of that weight.", "These states are calculated without spin–orbit coupling, which would split Ta 5d."], "structure": {"cell": {"a": 5.167, "c": 4.278}, "sites": [["Zr", "1a", 0, 0, 0], ["Ta", "1d", "1/3", "2/3", 0.5], ["Ni", "3j", 0.5044, 0.4956, 0], ["Ni", "3k", 0.8238, 0.1762, 0.5]], "relaxed_in": "r²SCAN", "starting_structure": "a calculated one, made by putting other elements into a structure from the Materials Project or the Crystallography Open Database and relaxing it with the learned potential PET-OMat"}, "values": {"filled_shells": {"Zr 4d": {"electrons_per_atom": 3.3, "centre_eV": -3.36, "lower_mark_eV": -5.3, "upper_mark_eV": -1.3}, "Ta 5d": {"electrons_per_atom": 4.1, "centre_eV": -3.45, "lower_mark_eV": -5.2, "upper_mark_eV": -1.3}, "Ni 3d": {"electrons_per_atom": 8.8, "centre_eV": -2.37, "lower_mark_eV": -4.0, "upper_mark_eV": -1.1}}, "states_at_the_fermi_level_per_eV_per_atom": 0.41, "mean_states_per_eV_per_atom_in_ranges_from_the_fermi_level": {"−1.5 to 0 eV": 1.11, "−0.3 to 0 eV": 0.46, "0 to 0.3 eV": 0.47, "0 to 1.5 eV": 0.77}, "shares_at_the_fermi_level_percent": {"Ni 3d": 57, "Ta 5d": 17, "Zr 4d": 9, "the rest": 17}, "states_at_the_fermi_level_per_eV_per_atom_of_its_element": {"Zr 4d": 0.29, "Ta 5d": 0.58, "Ni 3d": 0.31}}, "ground_state": {"method": "r²SCAN", "program": "our DFT code", "energy_above_hull_meV_per_atom": 11, "magnetic_order": "none"}, "notes_on_the_results": {"notes": ["Within 1.5 eV of the Fermi level the density of states, per eV and atom and averaged over about 0.1 eV, is highest (2.73) at −1.45 eV. It stays above half of that from −2.78 to −1.12 eV, which reaches beyond those 1.5 eV. Within 1.5 eV of the Fermi level it is lowest (0.095) at −0.40 eV."]}, "run_times": {"this_property": ["Our DFT code, r²SCAN single point with density of states (8 atoms, 8×8×8 k-mesh, 15×15×15 k-mesh for the density of states): 81 s on 4 vCPUs (AMD EPYC)."]}}